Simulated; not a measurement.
{"formula": "Cu3Mn3Te8", "space_group": "R-3m", "property": "band gap", "method": {"name": "HSE06, without phonons or spin–orbit coupling", "program": "dft", "known_error": "In our tests HSE06 left no gap in two magnets that are measured to have one of about 1 eV or more."}, "notes": ["The calculation keeps the crystal's symmetry, so it could miss a gap that needs orbitals or charges to order, or atoms to pair.", "The remaining notes are on the crystal's structure and ground state.", "r²SCAN can give a metal moments that are too large, or that the real one lacks, and can choose the wrong order."], "structure": {"cell": {"a": 7.913, "c": 19.54}, "sites": [["Cu", "3a", 0, 0, 0], ["Cu", "6c", 0, 0, 0.3767], ["Mn", "9d", 0.5, 0, 0.5], ["Te", "6c", 0, 0, 0.2454], ["Te", "18h", 0.1576, 0.8424, 0.0849]], "relaxed_in": "r²SCAN", "starting_structure": "a calculated one from the Alexandria database"}, "values": {"band_gap_eV": 0.0}, "ground_state": {"method": "r²SCAN", "program": "dft", "energy_above_hull_meV_per_atom": 35, "band_gap_eV": 0.0, "band_gap_with_spin_orbit_eV": 0.0, "magnetic_order": "ferromagnetic"}, "notes_on_the_results": {"notes": ["Neither spin has a gap at the Fermi level in HSE06."]}, "run_times": {"this_property": ["HSE06 single point with band energies (14 atoms, 50 k-points, bands at 7 k-points, spin-polarised): 2.7 min on 16 vCPUs (AMD EPYC).", "HSE06 single point with band energies (14 atoms, 50 k-points, bands at 7 k-points, spin-polarised): 97 s on 32 vCPUs (AMD EPYC).", "PBEsol+U single point, 2 runs (14 atoms, 2×2×2 k-mesh, spin-polarised): 8 to 11 s each on 4 vCPUs (AMD EPYC).", "PBEsol+U search for the lowest filling of the orbitals (14 atoms, 2×2×2 k-mesh, spin-polarised, light settings): 10 s on 4 vCPUs (AMD EPYC).", "Together these used 97 vCPU-minutes."]}}